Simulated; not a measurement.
{"material": "I4₁md NbAs(001) on I4/m Ti₄O₅(001)", "family": "joints between two conductors", "design": {"substrate": "Ti4O5", "film": "NbAs", "fit": 1}, "method": "One abrupt interface between two stoichiometric slabs in vacuum, at 0 K, with the film strained to the substrate. Indices are on the axes of each space group's standard setting. Each crystal was relaxed beforehand in r²SCAN+rVV10 in VASP. The learned potential PET-MAD ranked its faces and endings, and with D3 chose the arrangement, and but for magnetic metals and some other magnets set the film's thinning and inner displacements and each slab's far face, which DFT holds as they are. On earlier builds of our DFT code (PAW, 480 eV, dipole correction), r²SCAN+rVV10 first relaxed up to 6 Å on each side of the interface, and the same atoms of each slab alone, for up to three pairs of endings. The reported pair is the one that then had the highest work of separation less the cost of its two cuts, which is the potential's less what the bare slabs gain in DFT. The (001) of NbAs is cut with its metal outermost. Wherever its bare slab's outer plane isn't yet wholly of As, the method starts that slab again with its outer bilayer slid and turned over, so that each Nb lies over an atom of As in the next bilayer, and each As over one of Nb. The film is then joined to the substrate again. PET-MAD, with D3, tries 48 placings of the two relaxed slabs as rigid bodies, and r²SCAN+rVV10 relaxes the best. That cell ends 0.61 J/m² below the first, so it's reported, and its positions from the learned potential are that placing's. In the reported joined cell, NbAs's outer plane is wholly of As. The other bare slab is the search's own, and may not be its lowest.", "check_against_measurements": {"summary": "The works were compared with published values for 30 pairs. The 6 pairs of solid elements, whose values rest on estimated surface energies, were 0.27 J/m² off (root mean square), but the 24 of a metal on a carbide, nitride or boride, mostly measured as liquid drops and then raised by 28% (the median by which the solid metals' calculated surface energies exceed their liquids' measured surface tensions), were 1.3 J/m² too high on average, and their differences hardly beat predicting none (1.15 against 1.26 J/m²). The work functions of 41 faces, nearly all of elements, were 0.31 eV off, and 0.11 eV too low on average. Works between other compounds, and the distance, are unchecked. About a fifth of the library was added after this comparison: most of its magnets, ordered alloys and semimetals, every crystal of over 24 atoms, and those with Pr, Nd or a noble gas.", "properties": {"work of separation": {"bar": "missed, with an error in a change of 1.18 J/m², against a bar of 0.45 and 1.44 for predicting no change", "least_change_taken_as_resolved": "1.45 J/m²"}, "contact potential": {"bar": "missed, with an error in a change of 0.41 eV, against a bar of 0.30 and 0.82 for predicting no change", "least_change_taken_as_resolved": "0.45 eV"}}}, "warnings": ["Nothing tests how far the two crystals would react in time, or whether this interface could be grown. Other faces, endings or oxygen contents can give very different values."], "caution": "Some of these results are doubtful; see the notes after them.", "substrate": {"formula": "Ti4O5", "space_group": "I4/m", "lattice_lengths_A": [6.59, 6.59, 4.143], "face": "(001)", "cells_in_the_ending": 1, "outer_planes_before_relaxing": "Ti₄O₅, Ti₄O₅ at 2.1 Å", "on_the_relaxed_bare_face": "each element's outermost atom lies at a depth of 0.0 Å for O and 0.3 Å for Ti", "bare_work_function_eV": 2.09}, "film": {"formula": "NbAs", "space_group": "I4_1md", "lattice_lengths_A": [3.454, 3.454, 11.718], "face": "(001)", "cells_in_the_ending": 1, "outer_planes_before_relaxing": "Nb, As at 1.0 Å, Nb at 2.9 Å", "on_the_relaxed_bare_face": "each element's outermost atom lies at a depth of 0.0 Å for As and 1.1 Å for Nb", "note": "The lattice lengths are the unstrained crystal's, and the bare levels the strained film's.", "bare_work_function_eV": 4.43}, "fit": "4 cells of NbAs(001) on 1 of Ti₄O₅(001), with [100] along [100], in 43.4 Å² and 86 atoms; the film is strained by −4.6% and −4.6% in the plane and +5.1% along its normal", "values": {"work_of_separation_J_per_m2": 1.48, "shortest_distance_across_A": 2.51, "contact_potential_eV": 2.34}, "standard_errors": {}, "definitions": {"work_of_separation_J_per_m2": "The energy to part the interface into two relaxed slabs, with the film still strained.", "shortest_distance_across_A": "The shortest distance between an atom of the substrate and one of the film.", "contact_potential_eV": "The film's work function less the substrate's, on the bare faces that join."}, "search": ["the learned potential PET-MAD, with D3's dispersion, relaxed 32 placings, and has a work of separation of 2.96 J/m² for the first joined cell, against its own bare slabs", "Ti₄O₅ ends, before relaxing and in one cell of its face, in Ti₄O₅, Ti₄O₅ at 2.1 Å", "NbAs ends, before relaxing and in one cell of its face, in Nb, As at 1.0 Å, Nb at 2.9 Å"], "other_endings": [], "bonding": "shortest distance across 2.51 Å (As–Ti, the film's atom first); contacts within 1.17 times their covalent radii and 0.7 Å of both atoms' shortest: As–Ti 13.8 per nm² at 2.51–3.15 Å", "structure": {"cell_A": [[6.59, 0.0, 0.0], [0.0, 6.59, 0.0], [0.0, 0.0, 38.4]], "symbols": "Ti Ti Ti Ti O O O O O Ti Ti Ti Ti O O O O O Ti Ti Ti Ti O O O O O Ti Ti Ti Ti O O O O O Ti Ti Ti Ti O O O O O Ti Ti Ti Ti O O O O O As Nb As Nb As Nb As Nb As Nb As Nb As Nb As Nb As Nb As Nb As Nb As Nb As Nb As Nb As Nb As Nb", "substrate_atoms": 54, "positions_from_the_learned_potential_A": [[5.19, 4.01, 7.76], [1.37, 2.57, 7.76], [4.1, 1.27, 7.79], [2.46, 5.3, 7.79], [3.28, 3.29, 7.52], [0.59, 4.48, 7.52], [5.97, 2.1, 7.53], [4.5, 5.88, 7.52], [2.06, 0.71, 7.52], [1.89, 0.56, 9.6], [4.68, 6.03, 9.6], [0.77, 4.71, 9.6], [5.8, 1.86, 9.61], [6.58, 6.58, 9.69], [3.8, 1.36, 9.77], [2.76, 5.23, 9.78], [1.23, 2.61, 9.69], [5.34, 3.98, 9.69], [5.17, 3.95, 11.79], [1.41, 2.63, 11.78], [4.03, 1.43, 11.78], [2.55, 5.15, 11.79], [3.29, 3.29, 11.8], [0.58, 4.58, 11.73], [6.0, 2.01, 11.73], [4.53, 5.95, 11.74], [2.05, 0.64, 11.74], [1.85, 0.7, 13.77], [4.73, 5.87, 13.77], [0.74, 4.68, 13.75], [5.87, 1.88, 13.76], [6.59, 6.58, 13.8], [3.9, 1.22, 13.85], [2.7, 5.35, 13.86], [1.25, 2.67, 13.88], [5.35, 3.91, 13.87], [5.16, 4.03, 16.02], [1.43, 2.54, 16.02], [3.92, 1.42, 16.0], [2.67, 5.16, 16.01], [3.3, 3.29, 15.88], [0.65, 4.52, 15.87], [5.94, 2.06, 15.87], [4.59, 6.03, 15.84], [2.0, 0.55, 15.84], [1.94, 0.82, 17.83], [4.66, 5.76, 17.83], [0.74, 4.67, 17.83], [5.87, 1.91, 17.83], [0.0, 6.58, 18.15], [3.97, 1.17, 18.04], [2.63, 5.41, 18.05], [1.22, 2.71, 18.09], [5.38, 3.87, 18.09], [1.6, 4.9, 30.88], [6.55, 6.54, 29.8], [1.61, 6.55, 27.8], [6.55, 4.9, 26.72], [6.55, 6.55, 24.75], [1.61, 4.9, 23.66], [1.61, 1.61, 20.78], [3.25, 6.55, 21.9], [4.9, 4.9, 30.88], [3.26, 6.54, 29.8], [4.9, 6.55, 27.8], [3.25, 4.9, 26.72], [3.25, 6.55, 24.75], [4.9, 4.9, 23.66], [1.61, 4.9, 20.78], [6.55, 3.26, 21.9], [1.6, 1.6, 30.88], [6.55, 3.25, 29.8], [1.61, 3.25, 27.8], [6.55, 1.61, 26.72], [6.55, 3.26, 24.75], [1.61, 1.61, 23.66], [4.9, 4.9, 20.78], [3.25, 3.26, 21.9], [4.9, 1.6, 30.88], [3.26, 3.25, 29.8], [4.9, 3.25, 27.8], [3.25, 1.61, 26.72], [3.25, 3.26, 24.75], [4.9, 1.61, 23.66], [4.9, 1.61, 20.78], [6.55, 6.55, 21.9]], "relaxed_positions_A": [[5.19, 4.01, 7.76], [1.37, 2.57, 7.76], [4.1, 1.27, 7.79], [2.46, 5.3, 7.79], [3.28, 3.29, 7.52], [0.59, 4.48, 7.52], [5.97, 2.1, 7.53], [4.5, 5.88, 7.52], [2.06, 0.71, 7.52], [1.89, 0.56, 9.6], [4.68, 6.03, 9.6], [0.77, 4.71, 9.6], [5.8, 1.86, 9.61], [6.58, 6.58, 9.69], [3.8, 1.36, 9.77], [2.76, 5.23, 9.78], [1.23, 2.61, 9.69], [5.34, 3.98, 9.69], [5.17, 3.95, 11.79], [1.41, 2.63, 11.78], [4.03, 1.43, 11.78], [2.55, 5.15, 11.79], [3.29, 3.29, 11.8], [0.58, 4.58, 11.73], [6.0, 2.01, 11.73], [4.53, 5.95, 11.74], [2.05, 0.64, 11.74], [1.85, 0.72, 13.83], [4.73, 5.92, 13.84], [0.73, 4.72, 13.82], [5.86, 1.86, 13.84], [6.6, 6.58, 13.83], [3.88, 1.28, 13.78], [2.71, 5.34, 13.82], [1.24, 2.7, 13.81], [5.33, 3.91, 13.8], [5.19, 4.02, 15.84], [1.42, 2.59, 15.84], [4.04, 1.34, 15.81], [2.59, 5.13, 15.87], [3.32, 3.25, 15.83], [0.63, 4.52, 15.92], [5.97, 2.05, 15.93], [4.53, 5.94, 15.93], [2.05, 0.6, 15.88], [1.97, 0.68, 17.99], [4.73, 5.91, 18.43], [0.67, 4.58, 18.3], [5.88, 1.88, 18.15], [0.06, 6.58, 17.99], [3.95, 1.18, 17.82], [2.59, 5.34, 17.81], [1.21, 2.61, 17.8], [5.38, 3.97, 17.78], [1.75, 4.38, 30.62], [6.69, 6.03, 29.53], [1.75, 6.03, 27.54], [6.69, 4.39, 26.46], [6.69, 6.03, 24.48], [1.74, 4.38, 23.42], [1.76, 1.11, 20.49], [3.4, 6.06, 21.64], [5.04, 4.38, 30.62], [3.4, 6.03, 29.53], [5.04, 6.03, 27.54], [3.4, 4.39, 26.46], [3.39, 6.03, 24.48], [5.04, 4.39, 23.41], [1.79, 4.39, 20.53], [6.68, 2.75, 21.57], [1.75, 1.08, 30.62], [6.69, 2.73, 29.53], [1.75, 2.74, 27.54], [6.69, 1.09, 26.46], [6.68, 2.74, 24.47], [1.75, 1.09, 23.42], [5.04, 4.4, 20.52], [3.4, 2.74, 21.66], [5.04, 1.08, 30.62], [3.4, 2.73, 29.53], [5.04, 2.74, 27.54], [3.4, 1.09, 26.46], [3.4, 2.74, 24.48], [5.05, 1.09, 23.42], [5.05, 1.07, 20.5], [6.71, 6.02, 21.65]], "largest_force_eV_per_A": 0.057}, "notes_on_the_results": {"warnings": ["The joined cell has rearranged, moving an atom of Nb in NbAs by 2.1 Å, and another search could end elsewhere.", "Alone, the slab of NbAs has rearranged, moving an atom of Nb by 2.1 Å, much as in the joined cell. Its bare levels are that slab's, and the work is measured against it.", "The new slab is one more start, and not a search of the face's reconstructions, and the second joined cell is one more placing. A lower joined cell would have a higher work, and could have another line-up and dipole. The comparison with measurements had each search's own bare slabs and joined cell, so it doesn't test a work that is found this way."]}, "run_times": ["structure search with the learned potential PET-MAD and D3 (86 atoms): 264 s on 16 vCPUs (AMD EPYC).", "r²SCAN+rVV10 relaxation of a slab in our DFT code, 3 runs (32 to 86 atoms): 78 to 987 s each on 16 vCPUs (Intel Xeon).", "r²SCAN+rVV10 single point of a slab in our DFT code, 3 runs (32 to 86 atoms): 41 to 239 s each on 16 vCPUs (Intel Xeon).", "r²SCAN+rVV10 single point of a slab in our DFT code, 2 runs (86 atoms): 195 to 346 s each on 16 vCPUs (Intel Xeon).", "r²SCAN+rVV10 single point of a slab in our DFT code, 3 runs (32 to 54 atoms): 71 to 120 s each on 8 vCPUs (AMD EPYC, Intel Xeon).", "r²SCAN+rVV10 relaxation of a slab in our DFT code (32 atoms): 147 s on 8 vCPUs (AMD EPYC).", "search of a film's placings with the learned potential PET-MAD and D3 (86 atoms): 42 s on 16 vCPUs (Intel Xeon).", "r²SCAN+rVV10 relaxation of a slab in our DFT code (86 atoms): 3,333 s on 16 vCPUs (Intel Xeon)."]}